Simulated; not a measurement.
{"formula": "CaAgSb", "space_group": "P6_3mc", "property": "dielectric response", "method": {"name": "r²SCAN perturbation theory for the field, and r²SCAN+rVV10 finite displacements for the vibrations, at 0 K", "program": "dft", "known_error": "In our tests against measurements, in r²SCAN, electronic permittivities over 5, in transition metals' compounds, were typically 16% too high (12 crystals), and static ones under 20 in those compounds were 13% off (10, mostly measured at room temperature)."}, "notes": ["In our tests on crystals that have gaps under 1.5 eV and no Pb or Bi, the electronic permittivity was up to 40% off.", "The indices and the reflectance, at normal incidence, hold well below the gap and above the vibrations, and the polarisability is by Clausius and Mossotti's relation. A single permittivity is a mean over directions, and the single index and the reflectance follow from the mean electronic permittivity. The principal indices are listed lowest first, and the birefringence is their spread.", "Tensors have x along a and y in the plane of a and b, and a Born tensor is that of the atom at its site's listed position, with a row for each direction of the field.", "The listed frequencies are harmonic, at Γ and transverse, with each degenerate set given once. Stability away from Γ wasn't calculated.", "The static permittivity is for a cell that keeps its shape, so it leaves out any part from a piezoelectric strain.", "The values leave out spin–orbit coupling.", "The remaining notes are on the crystal's structure and ground state.", "With spin–orbit coupling a gap in r²SCAN+rVV10 is usually too narrow, so it needn't be nearer the real one than the gap without."], "caution": "Some of these results are doubtful; see the notes after them.", "values": {"static_permittivity": 19.9, "electronic_permittivity": 13.7, "ionic_permittivity": 6.16, "refractive_index": 3.7, "principal_refractive_indices": [3.69, 3.711, 3.711], "birefringence": 0.022, "reflectance_below_the_gap": 0.33, "electronic_polarisability_Å3_per_formula_unit": 14.2, "static_permittivity_tensor": [[18.4, 0, 0], [0, 18.4, 0], [0, 0, 22.9]], "electronic_permittivity_tensor": [[13.8, 0, 0], [0, 13.8, 0], [0, 0, 13.6]], "born_charges_e": [{"site": "Ca", "mean": 2.23, "tensor": [[2.3, 0, 0], [0, 2.3, 0], [0, 0, 2.09]]}, {"site": "Ag", "mean": 0.7, "tensor": [[0.55, 0, 0], [0, 0.55, 0], [0, 0, 1.0]]}, {"site": "Sb", "mean": -2.93, "tensor": [[-2.85, 0, 0], [0, -2.85, 0], [0, 0, -3.09]]}], "infrared_active_frequencies_cm-1": [75, 139, 148, 173], "permittivity_that_each_adds": [1.48, 0.19, 1.61, 2.88], "other_optical_frequencies_cm-1": [68, 72, 115, 124, 173, 223], "highest_polar_longitudinal_frequency_cm-1": 199}, "structure": {"cell": {"a": 4.718, "c": 7.642}, "sites": [["Ca", "2a", 0, 0, 0], ["Ag", "2b", "1/3", "2/3", 0.1928], ["Sb", "2b", "1/3", "2/3", 0.7847]], "relaxed_in": "r²SCAN+rVV10", "starting_structure": "a calculated one from the Open Quantum Materials Database"}, "ground_state": {"method": "r²SCAN+rVV10", "program": "dft", "energy_above_hull_meV_per_atom": 6, "magnetic_order": "none"}, "notes_on_the_results": {"notes": ["The least direct gap is only 0.86 eV in r²SCAN+rVV10, whose gaps are usually too narrow, so the electronic permittivity and the figures that grow with it may be too large. In our tests r²SCAN's ε∞ was 7% above measurement in GaAs, but 29% in Cu₂O, whose band edge has d states.", "Of the 6.16 that the ions add to the mean permittivity, 2.88 comes from the vibration at 173 cm⁻¹ (kinetic energy 78% Ca and 22% Sb), 1.61 from that at 148 cm⁻¹ (82% Ca and 16% Sb) and 1.48 from that at 75 cm⁻¹ (58% Ag and 39% Sb). The polar vibrations' mean frequency, weighted by what each adds and taken over inverse squares, is 118 cm⁻¹.", "The lowest optical vibration's kinetic energy is 100% Ag, and the highest one's 100% Ca.", "The remaining notes are on the crystal's structure and ground state.", "The crystal lies 6 meV per atom above another structure of this formula, one built by analogy with a form of CaAgAs, in space group P-62m.", "In r²SCAN+rVV10, a gap as narrow as this crystal's is often half the real one, or less."]}, "run_times": {"this_property": ["r²SCAN+rVV10 finite-difference Γ-point phonons with their ground state (6 atoms, 196 k-points): 18 s on 16 vCPUs (AMD EPYC).", "r²SCAN DFPT permittivity and Born charges with their ground state (6 atoms, 196 k-points, 2,025-point k-mesh for the density and further k-points of its own for the field's response): 3.0 min on 4 vCPUs (AMD EPYC).", "Together these used 17 vCPU-minutes."]}}